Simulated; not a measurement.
{"formula": "Ta2GaB", "space_group": "P6_3/mmc", "property": "plasma frequency and Fermi velocity", "method": {"name": "r²SCAN", "program": "The DFT code and BoltzTraP2 26.3.1", "known_error": "In our tests on 28 metals, its plasma frequencies missed the measured ones by 13% in the median and were mostly too high, most of all in the magnets Fe and FeSn, at 1.7 and 2.6 times the measured."}, "notes": ["BoltzTraP2 interpolated the bands from 2400 irreducible k-points. The sums over the Fermi surface are at 300 K, without spin–orbit coupling. The plasma frequency is Drude's, unscreened. All electrons are taken to have one mean free path λ, which isn't calculated. Correlations that make electrons heavier are left out."], "values": {"plasma_frequency_eV": 4.06, "rms_fermi_velocity_1e5_m_per_s": 6.61, "resistivity_times_mean_free_path_1e-16_ohm_m2": 20.9, "lowest_plasma_frequency_eV": 3.82, "highest_plasma_frequency_eV": 4.49, "resistivity_times_mean_free_path_along_best_axis_1e-16_ohm_m2": 16.8, "resistivity_times_mean_free_path_along_worst_axis_1e-16_ohm_m2": 23.8}, "structure": {"cell": {"a": 3.184, "c": 13.521}, "sites": [["Ta", "4f", "1/3", "2/3", 0.5925], ["Ga", "2c", "1/3", "2/3", 0.25], ["B", "2a", 0, 0, 0]], "relaxed_in": "r²SCAN", "starting_structure": "a calculated one from the Open Quantum Materials Database"}, "ground_state": {"method": "r²SCAN", "program": "dft", "energy_above_hull_meV_per_atom": 72, "magnetic_order": "none"}, "notes_on_the_results": {"notes": ["The plasma frequency is 3.82 eV in the ab plane and 4.49 along c, with a root mean square of 4.06. On their own k-mesh, these sums have 0.21 states per eV and atom at the Fermi level.", "The resistivity times λ is 23.8 × 10⁻¹⁶ Ω m² in the ab plane and 16.8 along c, with a harmonic mean of 20.9."]}, "run_times": {"this_property": ["r²SCAN single point with band energies, 2 runs (8 atoms, 432 k-points): 10 s (bands at 144 k-points) and 13 s (bands at 81 k-points) on 4 vCPUs (AMD EPYC).", "r²SCAN single point with band energies, 7 runs (8 atoms, 432 k-points): from 9 s (bands at 320 k-points) to 23 s (bands at 2,400 k-points) on 16 vCPUs (AMD EPYC), summing to 80 s.", "BoltzTraP2, band interpolation and Boltzmann transport, 5 runs (8 atoms, 6 bands): from 10 s (144 irreducible k-points) to 70 s (2,400 irreducible k-points) on 4 vCPUs (AMD EPYC), summing to 2.0 min.", "Together these used 31 vCPU-minutes."]}}